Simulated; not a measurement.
{"series": "dissociative adsorption, as the cover of the other sites changes (reaction: SiHCl₃(g) → SiCl₃* + H*; crystal: Si; face: (001)-2×1; at neighbouring atoms of two dimers in one row (bare Si and bare Si))", "what_changes": "the cover of the other sites", "about": "These values are gathered from the members' own records, and the series may have further members that aren't given here. A pair of members is compared in the methods that have both. The methods disagree on it if two put it in opposite orders, each by more than any stated margin, and it's otherwise too close to tell if one is within that margin. Signs are counted likewise. A percentage is null where the mean size is within the margin. Agreement between methods doesn't show that they're right.", "quantities": [{"quantity": "the barrier from the lowest earlier minimum on the surface to the saddle, in eV", "methods_and_checks": ["Plane-wave PAW DFT on slabs in the DFT code, with no zero-point terms. A learned potential proposed the structures, r²SCAN+rVV10 converged them, and any other method is a single point on those. This sort of step missed our check against measurements. Against 3 measured activation energies of hydrides' and HCl's sticking on Si(001) and Ge(001), with zero-point terms added and the lowest of our mechanisms for each, r²SCAN+rVV10 was off by 0.33 eV on average (98% of their mean size), and too low in each. On the same structures the error was 0.26 eV (77%) in HSE06-D3(BJ), 0.21 eV (62%) in rev-vdW-DF2, 0.19 eV (57%) in RPBE. An apparent activation energy of sticking is only a rough measure of the saddle's energy from the gas. RPBE has no dispersion term, so can put a state that dispersion binds, as it does a large adsorbed molecule, far too high. The methods' agreement is therefore also counted without it."], "members": [{"member": "H", "r²SCAN+rVV10": 0.13, "HSE06-D3(BJ)": 0.1, "rev-vdW-DF2": -0.03, "RPBE": 0.12}, {"member": "none", "note": "Its own record lists a doubt.", "r²SCAN+rVV10": 0.28, "HSE06-D3(BJ)": 0.22, "rev-vdW-DF2": 0.23, "RPBE": 0.34}], "agreement": {"margin": 0.03, "all methods but RPBE": {"on_each_member's_sign": {"agree": 1, "disagree": 0, "too_close_to_tell": 1}, "on_each_pair's_order": {"agree": 1, "disagree": 0}}, "all methods": {"on_each_member's_sign": {"agree": 1, "disagree": 0, "too_close_to_tell": 1}, "on_each_pair's_order": {"agree": 1, "disagree": 0}}, "HSE06-D3(BJ) against r²SCAN+rVV10": {"on_each_member's_sign": {"agree": 2, "disagree": 0}, "on_each_pair's_order": {"agree": 1, "disagree": 0}, "mean_difference": -0.045, "mean_absolute_difference_as_percent_of_the_mean_size": 22.0, "mean_absolute_difference_in_changes_between_members_as_percent_of_their_mean_size": 20.0}, "rev-vdW-DF2 against r²SCAN+rVV10": {"on_each_member's_sign": {"agree": 1, "disagree": 0, "too_close_to_tell": 1}, "on_each_pair's_order": {"agree": 1, "disagree": 0}, "mean_difference": -0.105, "mean_absolute_difference_as_percent_of_the_mean_size": 51.2, "mean_absolute_difference_in_changes_between_members_as_percent_of_their_mean_size": 73.3}, "RPBE against r²SCAN+rVV10": {"on_each_member's_sign": {"agree": 2, "disagree": 0}, "on_each_pair's_order": {"agree": 1, "disagree": 0}, "mean_difference": 0.025, "mean_absolute_difference_as_percent_of_the_mean_size": 17.1, "mean_absolute_difference_in_changes_between_members_as_percent_of_their_mean_size": 46.7}}}, {"quantity": "the largest rise on the whole way from the reactants to the products, any desorption included, in eV", "methods_and_checks": ["Plane-wave PAW DFT on slabs in the DFT code, with no zero-point terms. A learned potential proposed the structures, r²SCAN+rVV10 converged them, and any other method is a single point on those. This sort of step missed our check against measurements. Against 3 measured activation energies of hydrides' and HCl's sticking on Si(001) and Ge(001), with zero-point terms added and the lowest of our mechanisms for each, r²SCAN+rVV10 was off by 0.33 eV on average (98% of their mean size), and too low in each. On the same structures the error was 0.26 eV (77%) in HSE06-D3(BJ), 0.21 eV (62%) in rev-vdW-DF2, 0.19 eV (57%) in RPBE. An apparent activation energy of sticking is only a rough measure of the saddle's energy from the gas. RPBE has no dispersion term, so can put a state that dispersion binds, as it does a large adsorbed molecule, far too high. The methods' agreement is therefore also counted without it."], "members": [{"member": "H", "r²SCAN+rVV10": 0.13, "HSE06-D3(BJ)": 0.1, "rev-vdW-DF2": 0.0, "RPBE": 0.31}, {"member": "none", "note": "Its own record lists a doubt.", "r²SCAN+rVV10": 0.28, "HSE06-D3(BJ)": 0.22, "rev-vdW-DF2": 0.23, "RPBE": 0.51}], "agreement": {"margin": 0.03, "all methods but RPBE": {"on_each_member's_sign": {"agree": 1, "disagree": 0, "too_close_to_tell": 1}, "on_each_pair's_order": {"agree": 1, "disagree": 0}}, "all methods": {"on_each_member's_sign": {"agree": 1, "disagree": 0, "too_close_to_tell": 1}, "on_each_pair's_order": {"agree": 1, "disagree": 0}}, "HSE06-D3(BJ) against r²SCAN+rVV10": {"on_each_member's_sign": {"agree": 2, "disagree": 0}, "on_each_pair's_order": {"agree": 1, "disagree": 0}, "mean_difference": -0.045, "mean_absolute_difference_as_percent_of_the_mean_size": 22.0, "mean_absolute_difference_in_changes_between_members_as_percent_of_their_mean_size": 20.0}, "rev-vdW-DF2 against r²SCAN+rVV10": {"on_each_member's_sign": {"agree": 1, "disagree": 0, "too_close_to_tell": 1}, "on_each_pair's_order": {"agree": 1, "disagree": 0}, "mean_difference": -0.09, "mean_absolute_difference_as_percent_of_the_mean_size": 43.9, "mean_absolute_difference_in_changes_between_members_as_percent_of_their_mean_size": 53.3}, "RPBE against r²SCAN+rVV10": {"on_each_member's_sign": {"agree": 2, "disagree": 0}, "on_each_pair's_order": {"agree": 1, "disagree": 0}, "mean_difference": 0.205, "mean_absolute_difference_as_percent_of_the_mean_size": 100.0, "mean_absolute_difference_in_changes_between_members_as_percent_of_their_mean_size": 33.3}}}, {"quantity": "the saddle's energy from the gas, in eV", "methods_and_checks": ["Plane-wave PAW DFT on slabs in the DFT code, with no zero-point terms. A learned potential proposed the structures, r²SCAN+rVV10 converged them, and any other method is a single point on those. This sort of step missed our check against measurements. Against 3 measured activation energies of hydrides' and HCl's sticking on Si(001) and Ge(001), with zero-point terms added and the lowest of our mechanisms for each, r²SCAN+rVV10 was off by 0.33 eV on average (98% of their mean size), and too low in each. On the same structures the error was 0.26 eV (77%) in HSE06-D3(BJ), 0.21 eV (62%) in rev-vdW-DF2, 0.19 eV (57%) in RPBE. An apparent activation energy of sticking is only a rough measure of the saddle's energy from the gas. RPBE has no dispersion term, so can put a state that dispersion binds, as it does a large adsorbed molecule, far too high. The methods' agreement is therefore also counted without it."], "members": [{"member": "H", "r²SCAN+rVV10": -0.23, "HSE06-D3(BJ)": -0.44, "rev-vdW-DF2": -0.43, "RPBE": 0.31}, {"member": "none", "note": "Its own record lists a doubt.", "r²SCAN+rVV10": -0.13, "HSE06-D3(BJ)": -0.33, "rev-vdW-DF2": -0.17, "RPBE": 0.51}], "agreement": {"margin": 0.03, "all methods but RPBE": {"on_each_member's_sign": {"agree": 2, "disagree": 0}, "on_each_pair's_order": {"agree": 1, "disagree": 0}}, "all methods": {"on_each_member's_sign": {"agree": 0, "disagree": 2}, "on_each_pair's_order": {"agree": 1, "disagree": 0}}, "HSE06-D3(BJ) against r²SCAN+rVV10": {"on_each_member's_sign": {"agree": 2, "disagree": 0}, "on_each_pair's_order": {"agree": 1, "disagree": 0}, "mean_difference": -0.205, "mean_absolute_difference_as_percent_of_the_mean_size": 113.9, "mean_absolute_difference_in_changes_between_members_as_percent_of_their_mean_size": 10.0}, "rev-vdW-DF2 against r²SCAN+rVV10": {"on_each_member's_sign": {"agree": 2, "disagree": 0}, "on_each_pair's_order": {"agree": 1, "disagree": 0}, "mean_difference": -0.12, "mean_absolute_difference_as_percent_of_the_mean_size": 66.7, "mean_absolute_difference_in_changes_between_members_as_percent_of_their_mean_size": 160.0}, "RPBE against r²SCAN+rVV10": {"on_each_member's_sign": {"agree": 0, "disagree": 2}, "on_each_pair's_order": {"agree": 1, "disagree": 0}, "mean_difference": 0.59, "mean_absolute_difference_as_percent_of_the_mean_size": 327.8, "mean_absolute_difference_in_changes_between_members_as_percent_of_their_mean_size": 100.0}}}, {"quantity": "the adsorption energy, in eV", "methods_and_checks": ["Plane-wave PAW DFT on slabs in the DFT code, with no zero-point terms. A learned potential proposed the structures, r²SCAN+rVV10 converged them, and any other method is a single point on those. This sort of step missed our check against measurements. Against 3 measured activation energies of hydrides' and HCl's sticking on Si(001) and Ge(001), with zero-point terms added and the lowest of our mechanisms for each, r²SCAN+rVV10 was off by 0.33 eV on average (98% of their mean size), and too low in each. On the same structures the error was 0.26 eV (77%) in HSE06-D3(BJ), 0.21 eV (62%) in rev-vdW-DF2, 0.19 eV (57%) in RPBE. An apparent activation energy of sticking is only a rough measure of the saddle's energy from the gas. RPBE has no dispersion term, so can put a state that dispersion binds, as it does a large adsorbed molecule, far too high. The methods' agreement is therefore also counted without it."], "members": [{"member": "H", "r²SCAN+rVV10": -0.36, "HSE06-D3(BJ)": -0.54, "rev-vdW-DF2": -0.4, "RPBE": 0.19}, {"member": "none", "note": "Its own record lists a doubt.", "r²SCAN+rVV10": -0.41, "HSE06-D3(BJ)": -0.55, "rev-vdW-DF2": -0.39, "RPBE": 0.17}], "agreement": {"margin": 0.03, "all methods but RPBE": {"on_each_member's_sign": {"agree": 2, "disagree": 0}, "on_each_pair's_order": {"agree": 0, "disagree": 0, "too_close_to_tell": 1}}, "all methods": {"on_each_member's_sign": {"agree": 0, "disagree": 2}, "on_each_pair's_order": {"agree": 0, "disagree": 0, "too_close_to_tell": 1}}, "HSE06-D3(BJ) against r²SCAN+rVV10": {"on_each_member's_sign": {"agree": 2, "disagree": 0}, "on_each_pair's_order": {"agree": 0, "disagree": 0, "too_close_to_tell": 1}, "mean_difference": -0.16, "mean_absolute_difference_as_percent_of_the_mean_size": 41.6, "mean_absolute_difference_in_changes_between_members_as_percent_of_their_mean_size": 80.0}, "rev-vdW-DF2 against r²SCAN+rVV10": {"on_each_member's_sign": {"agree": 2, "disagree": 0}, "on_each_pair's_order": {"agree": 0, "disagree": 0, "too_close_to_tell": 1}, "mean_difference": -0.01, "mean_absolute_difference_as_percent_of_the_mean_size": 7.8, "mean_absolute_difference_in_changes_between_members_as_percent_of_their_mean_size": 120.0}, "RPBE against r²SCAN+rVV10": {"on_each_member's_sign": {"agree": 0, "disagree": 2}, "on_each_pair's_order": {"agree": 0, "disagree": 0, "too_close_to_tell": 1}, "mean_difference": 0.565, "mean_absolute_difference_as_percent_of_the_mean_size": 146.8, "mean_absolute_difference_in_changes_between_members_as_percent_of_their_mean_size": 60.0}}}, {"quantity": "the reaction energy, in eV", "methods_and_checks": ["Plane-wave PAW DFT on slabs in the DFT code, with no zero-point terms. A learned potential proposed the structures, r²SCAN+rVV10 converged them, and any other method is a single point on those. This sort of step missed our check against measurements. Against 3 measured activation energies of hydrides' and HCl's sticking on Si(001) and Ge(001), with zero-point terms added and the lowest of our mechanisms for each, r²SCAN+rVV10 was off by 0.33 eV on average (98% of their mean size), and too low in each. On the same structures the error was 0.26 eV (77%) in HSE06-D3(BJ), 0.21 eV (62%) in rev-vdW-DF2, 0.19 eV (57%) in RPBE. An apparent activation energy of sticking is only a rough measure of the saddle's energy from the gas. RPBE has no dispersion term, so can put a state that dispersion binds, as it does a large adsorbed molecule, far too high. The methods' agreement is therefore also counted without it."], "members": [{"member": "H", "r²SCAN+rVV10": -2.65, "HSE06-D3(BJ)": -2.87, "rev-vdW-DF2": -2.65, "RPBE": -1.86}, {"member": "none", "note": "Its own record lists a doubt.", "r²SCAN+rVV10": -2.39, "HSE06-D3(BJ)": -2.51, "rev-vdW-DF2": -2.02, "RPBE": -1.3}], "agreement": {"margin": 0.03, "all methods but RPBE": {"on_each_member's_sign": {"agree": 2, "disagree": 0}, "on_each_pair's_order": {"agree": 1, "disagree": 0}}, "all methods": {"on_each_member's_sign": {"agree": 2, "disagree": 0}, "on_each_pair's_order": {"agree": 1, "disagree": 0}}, "HSE06-D3(BJ) against r²SCAN+rVV10": {"on_each_member's_sign": {"agree": 2, "disagree": 0}, "on_each_pair's_order": {"agree": 1, "disagree": 0}, "mean_difference": -0.17, "mean_absolute_difference_as_percent_of_the_mean_size": 6.7, "mean_absolute_difference_in_changes_between_members_as_percent_of_their_mean_size": 38.5}, "rev-vdW-DF2 against r²SCAN+rVV10": {"on_each_member's_sign": {"agree": 2, "disagree": 0}, "on_each_pair's_order": {"agree": 1, "disagree": 0}, "mean_difference": 0.185, "mean_absolute_difference_as_percent_of_the_mean_size": 7.3, "mean_absolute_difference_in_changes_between_members_as_percent_of_their_mean_size": 142.3}, "RPBE against r²SCAN+rVV10": {"on_each_member's_sign": {"agree": 2, "disagree": 0}, "on_each_pair's_order": {"agree": 1, "disagree": 0}, "mean_difference": 0.94, "mean_absolute_difference_as_percent_of_the_mean_size": 37.3, "mean_absolute_difference_in_changes_between_members_as_percent_of_their_mean_size": 115.4}}}]}